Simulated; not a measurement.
{"material": "P6/mmm SrAg₅(10-10) on Cmcm CaTi₂O₄(001)", "family": "joints between two conductors", "design": {"substrate": "CaTi2O4", "film": "SrAg5", "fit": 1}, "method": "One abrupt interface between two stoichiometric slabs in vacuum, at 0 K, with the film strained to the substrate. Indices are on the axes of each space group's standard setting. Each crystal was relaxed beforehand in r²SCAN+rVV10 in VASP. The learned potential PET-MAD ranked its faces and endings, and with D3 chose the arrangement, and but for magnetic metals and some other magnets set the film's thinning and inner displacements and each slab's far face, which DFT holds as they are. r²SCAN+rVV10 in our DFT code (PAW, 480 eV, dipole correction) relaxed up to 6 Å on each side of the interface, and the same atoms of each slab alone, for up to three pairs of endings. The values are those of the pair with the highest work of separation less the cost of its two cuts, which is the potential's less what the bare slabs gain in DFT.", "check_against_measurements": {"summary": "The works were compared with published values for 30 pairs. The 6 pairs of solid elements, whose values rest on estimated surface energies, were 0.27 J/m² off (root mean square), but the 24 of a metal on a carbide, nitride or boride, mostly measured as liquid drops and then raised by 28% (the median by which the solid metals' calculated surface energies exceed their liquids' measured surface tensions), were 1.3 J/m² too high on average, and their differences hardly beat predicting none (1.15 against 1.26 J/m²). The work functions of 41 faces, nearly all of elements, were 0.31 eV off, and 0.11 eV too low on average. Works between other compounds, and the distance, are unchecked. About a fifth of the library was added after this comparison: most of its magnets, ordered alloys and semimetals, every crystal of over 24 atoms, and those with Pr, Nd or a noble gas.", "properties": {"work of separation": {"bar": "missed, with an error in a change of 1.18 J/m², against a bar of 0.45 and 1.44 for predicting no change", "least_change_taken_as_resolved": "1.45 J/m²"}, "contact potential": {"bar": "missed, with an error in a change of 0.41 eV, against a bar of 0.30 and 0.82 for predicting no change", "least_change_taken_as_resolved": "0.45 eV"}}}, "warnings": ["Nothing tests how far the two crystals would react in time, or whether this interface could be grown. Other faces, endings or oxygen contents can give very different values."], "substrate": {"formula": "CaTi2O4", "space_group": "Cmcm", "lattice_lengths_A": [3.07, 9.7, 10.027], "face": "(001)", "cells_in_the_ending": 1, "outer_planes_before_relaxing": "CaO, O at 1.4 Å, Ti at 1.9 Å, O at 2.5 Å", "on_the_relaxed_bare_face": "each element's outermost atom lies at a depth of 0.0 Å for Ca, 0.1 Å for O and 1.8 Å for Ti", "bare_work_function_eV": 2.71}, "film": {"formula": "SrAg5", "space_group": "P6/mmm", "lattice_lengths_A": [5.697, 5.697, 4.548], "face": "(10-10)", "cells_in_the_ending": 1, "outer_planes_before_relaxing": "Ag, Ag₂ at 0.8 Å, Ag at 1.6 Å", "on_the_relaxed_bare_face": "each element's outermost atom lies at a depth of 0.0 Å for Ag and 3.1 Å for Sr", "note": "The lattice lengths are the unstrained crystal's, and the bare levels the strained film's.", "bare_work_function_eV": 4.17}, "fit": "4 cells of SrAg₅(10-10) on 7 of CaTi₂O₄(001), with [0001] along [5-10], in 104.2 Å² and 219 atoms; the film is strained by +0.8% and −0.2% in the plane and +0.0% along its normal", "values": {"work_of_separation_J_per_m2": 1.37, "shortest_distance_across_A": 2.56, "contact_potential_eV": 1.45}, "standard_errors": {}, "definitions": {"work_of_separation_J_per_m2": "The energy to part the interface into two relaxed slabs, with the film still strained.", "shortest_distance_across_A": "The shortest distance between an atom of the substrate and one of the film.", "contact_potential_eV": "The film's work function less the substrate's, on the bare faces that join."}, "search": ["the learned potential PET-MAD, with D3's dispersion, relaxed 32 placings of 4 pairs of endings, and has a work of separation of 1.32 J/m² for this one", "CaTi₂O₄ ends, before relaxing and in one cell of its face, in CaO, O at 1.4 Å, Ti at 1.9 Å, O at 2.5 Å", "SrAg₅ ends, before relaxing and in one cell of its face, in Ag, Ag₂ at 0.8 Å, Ag at 1.6 Å"], "other_endings": ["in the same DFT with SrAg₅ ending in SrAg, Ag at 1.6 Å, Ag₂ at 2.5 Å, which ranks 0.11 J/m² behind: contact potential +0.39 eV and work of separation 1.25 J/m², with a bare work function of 3.10 eV for SrAg₅ and Sr–O nearest across (its joined cell's furthest atom, of Ag, moved 3.20 Å; less sure, for a rearranged joined cell)", "in the same DFT with CaTi₂O₄ ending in O, Ti at 0.4 Å, O at 1.1 Å, Ti at 1.7 Å and SrAg₅ ending in SrAg, Ag at 1.6 Å, Ag₂ at 2.5 Å, which ranks 0.20 J/m² behind: contact potential +0.24 eV and work of separation 1.20 J/m², with a bare work function of 2.86 eV for CaTi₂O₄, a bare work function of 3.10 eV for SrAg₅ and Sr–O nearest across (its joined cell's furthest atom, of Sr, moved 1.04 Å)"], "bonding": "shortest distance across 2.56 Å (Ag–O, the film's atom first); contacts within 1.17 times their covalent radii and 0.7 Å of both atoms' shortest: Ag–Ca 16.3 per nm² at 2.83–3.68 Å", "structure": {"cell_A": [[-7.675, 4.85, 0.0], [-6.14, -9.7, 0.0], [0.0, 0.0, 43.2]], "symbols": "O Ti O Ti O Ca O O Ti O Ti O Ca O O Ti O Ti O Ca O O Ti O Ti O Ca O O Ti O Ti O Ca O O Ti O Ti O Ca O O Ti O Ti O Ca O O Ti O Ti O Ca O O Ti O Ti O Ca O O Ti O Ti O Ca O O Ti O Ti O Ca O O Ti O Ti O Ca O O Ti O Ti O Ca O O Ti O Ti O Ca O O Ti O Ti O Ca O O Ti O Ti O Ca O O Ti O Ti O Ca O O Ti O Ti O Ca O O Ti O Ti O Ca O O Ti O Ti O Ca O O Ti O Ti O Ca O Sr Ag Ag Ag Ag Ag Sr Ag Ag Ag Ag Ag Sr Ag Ag Ag Ag Ag Sr Ag Ag Ag Ag Ag Sr Ag Ag Ag Ag Ag Sr Ag Ag Ag Ag Ag Sr Ag Ag Ag Ag Ag Sr Ag Ag Ag Ag Ag Sr Ag Ag Ag Ag Ag Sr Ag Ag Ag Ag Ag Sr Ag Ag Ag Ag Ag Sr Ag Ag Ag Ag Ag", "substrate_atoms": 147, "positions_from_the_learned_potential_A": [[-7.68, -2.34, 7.24], [-9.21, -3.47, 7.82], [-10.75, -4.75, 8.32], [-7.67, -1.15, 8.86], [-9.21, -2.56, 9.43], [-7.67, -3.71, 10.81], [-7.68, -0.59, 10.77], [-9.21, -2.59, 12.2], [-7.68, -1.2, 12.63], [-10.75, -4.85, 13.27], [-9.21, -3.65, 13.91], [-7.68, -2.26, 14.34], [-9.21, -1.17, 15.78], [-9.21, -4.26, 15.78], [-7.67, -2.29, 17.19], [-9.19, -3.65, 17.62], [-10.73, -4.9, 18.14], [-7.66, -1.2, 18.96], [-9.18, -2.61, 19.37], [-7.65, -3.76, 20.93], [-7.68, -0.4, 20.57], [-6.14, 2.51, 7.24], [-7.68, 1.38, 7.82], [-9.21, 0.1, 8.32], [-6.14, 3.7, 8.86], [-7.68, 2.29, 9.43], [-6.14, 1.14, 10.81], [-12.28, -5.44, 10.77], [-7.68, 2.26, 12.2], [-6.14, 3.65, 12.63], [-9.21, 0.0, 13.27], [-7.68, 1.2, 13.91], [-6.14, 2.59, 14.34], [-7.68, 3.68, 15.78], [-7.68, 0.59, 15.78], [-6.13, 2.55, 17.19], [-7.66, 1.21, 17.62], [-9.2, -0.03, 18.16], [-6.1, 3.63, 18.94], [-7.65, 2.23, 19.37], [-6.15, 1.19, 20.98], [-12.18, -5.32, 20.56], [-4.61, -2.34, 7.24], [-6.14, -3.47, 7.82], [-7.68, -4.75, 8.32], [-4.6, -1.15, 8.86], [-6.14, -2.56, 9.43], [-4.6, -3.71, 10.81], [-4.61, -0.59, 10.77], [-6.14, -2.59, 12.2], [-4.61, -1.2, 12.63], [-7.68, -4.85, 13.27], [-6.14, -3.65, 13.91], [-4.61, -2.26, 14.34], [-6.14, -1.17, 15.78], [-6.14, -4.26, 15.78], [-4.62, -2.3, 17.19], [-6.15, -3.64, 17.62], [-7.68, -4.91, 18.15], [-4.63, -1.21, 18.96], [-6.16, -2.62, 19.39], [-4.62, -3.89, 20.7], [-4.66, -0.43, 20.56], [-9.21, -7.19, 7.24], [-4.61, 1.38, 7.82], [-6.14, 0.1, 8.32], [-9.21, -6.0, 8.86], [-4.61, 2.29, 9.43], [-3.07, 1.14, 10.81], [-9.21, -5.44, 10.77], [-4.61, 2.26, 12.2], [-9.21, -6.05, 12.63], [-6.14, 0.0, 13.27], [-4.61, 1.2, 13.91], [-9.21, -7.11, 14.34], [-10.75, -6.02, 15.78], [-4.61, 0.59, 15.78], [-9.22, -7.15, 17.19], [-4.6, 1.21, 17.63], [-6.14, -0.05, 18.15], [-9.22, -6.07, 18.98], [-4.59, 2.22, 19.39], [-3.05, 1.01, 20.91], [-9.23, -5.23, 20.55], [-1.54, -2.34, 7.24], [-3.07, -3.47, 7.82], [-4.61, -4.75, 8.32], [-1.53, -1.15, 8.86], [-3.07, -2.56, 9.43], [-9.21, 1.14, 10.81], [-1.54, -0.59, 10.77], [-3.07, -2.59, 12.2], [-1.54, -1.2, 12.63], [-4.61, -4.85, 13.27], [-3.07, -3.65, 13.91], [-1.54, -2.26, 14.34], [-3.07, -1.17, 15.78], [-3.07, -4.26, 15.78], [-1.53, -2.3, 17.18], [-3.08, -3.64, 17.61], [-4.61, -4.88, 18.2], [-1.53, -1.21, 18.92], [-3.09, -2.62, 19.36], [-9.26, 1.18, 20.82], [-1.53, -0.56, 20.57], [-6.14, -7.19, 7.24], [-7.68, -8.32, 7.82], [-3.07, 0.1, 8.32], [-6.14, -6.0, 8.86], [-7.68, -7.41, 9.43], [-6.14, -8.56, 10.81], [-6.14, -5.44, 10.77], [-7.68, -7.44, 12.2], [-6.14, -6.05, 12.63], [-3.07, 0.0, 13.27], [-7.68, -8.5, 13.91], [-6.14, -7.11, 14.34], [-7.68, -6.02, 15.78], [-1.54, 0.59, 15.78], [-6.14, -7.16, 17.18], [-7.69, -8.49, 17.62], [-3.08, -0.05, 18.18], [-6.17, -6.09, 18.93], [-7.7, -7.49, 19.38], [-6.11, -8.68, 20.76], [-6.2, -5.38, 20.56], [-10.75, -2.34, 7.24], [-12.28, -3.47, 7.82], [-6.14, -9.6, 8.32], [-10.74, -1.15, 8.86], [-12.28, -2.56, 9.43], [-10.74, -3.71, 10.81], [-10.75, -0.59, 10.77], [-12.28, -2.59, 12.2], [-10.75, -1.2, 12.63], [0.0, 0.0, 13.27], [-12.28, -3.65, 13.91], [-10.75, -2.26, 14.34], [-4.61, -6.02, 15.78], [-12.28, -4.26, 15.78], [-10.74, -2.3, 17.17], [-12.27, -3.64, 17.62], [-7.66, 4.82, 18.2], [-10.71, -1.21, 18.89], [-12.27, -2.62, 19.35], [-10.71, -3.57, 20.87], [-10.7, -0.55, 20.55], [-8.18, -0.51, 35.9], [-11.64, -1.72, 35.96], [-9.72, -2.93, 34.34], [-10.87, -0.51, 33.54], [-9.34, 1.9, 33.55], [-8.18, -0.51, 32.7], [-9.71, -2.94, 31.09], [-10.1, 0.7, 31.09], [-8.18, -0.51, 29.45], [-9.33, 1.91, 28.62], [-10.87, -0.51, 28.62], [-6.64, 1.91, 27.8], [-8.18, -0.51, 26.18], [-11.6, -1.71, 26.12], [-9.67, -2.84, 24.23], [-10.92, -0.45, 23.61], [-9.27, 1.82, 23.84], [-8.18, -0.66, 23.04], [-11.25, -5.36, 35.9], [-8.57, 3.13, 35.96], [-6.65, 1.92, 34.34], [-7.8, 4.34, 33.54], [-12.41, -2.95, 33.55], [-11.25, -5.36, 32.7], [-6.64, 1.91, 31.09], [-13.17, -4.15, 31.09], [-11.25, -5.36, 29.45], [-12.4, -2.94, 28.62], [-7.8, 4.34, 28.62], [-9.71, -2.94, 27.8], [-11.24, -5.31, 26.16], [-8.53, 3.13, 26.18], [-6.63, 1.98, 24.37], [-7.91, 4.4, 23.73], [-12.36, -3.02, 23.71], [-11.42, -5.58, 23.01], [-4.34, -2.93, 35.9], [-7.8, -4.15, 35.96], [-5.88, -5.36, 34.34], [-7.03, -2.93, 33.54], [-5.5, -0.52, 33.55], [-4.34, -2.94, 32.7], [-5.88, -5.36, 31.09], [-6.26, -1.73, 31.09], [-4.34, -2.94, 29.45], [-5.49, -0.51, 28.62], [-7.03, -2.94, 28.62], [-2.81, -0.51, 27.8], [-4.33, -3.0, 26.28], [-7.82, -4.16, 26.15], [-5.91, -5.41, 24.39], [-6.89, -2.92, 23.85], [-5.54, -0.46, 23.8], [-4.21, -2.71, 23.26], [-7.41, -7.78, 35.9], [-4.73, 0.7, 35.96], [-2.81, -0.51, 34.34], [-3.96, 1.92, 33.54], [-8.57, -5.37, 33.55], [-7.42, -7.79, 32.7], [-2.81, -0.51, 31.09], [-9.33, -6.57, 31.09], [-7.41, -7.79, 29.45], [-8.56, -5.36, 28.62], [-3.96, 1.91, 28.62], [-5.88, -5.36, 27.8], [-7.39, -7.8, 26.29], [-4.74, 0.73, 26.2], [-2.83, -0.54, 24.54], [-3.91, 1.91, 23.81], [-8.71, -5.32, 23.73], [-7.38, -7.61, 23.27]], "relaxed_positions_A": [[-7.68, -2.34, 7.24], [-9.21, -3.47, 7.82], [-10.75, -4.75, 8.32], [-7.67, -1.15, 8.86], [-9.21, -2.56, 9.43], [-7.67, -3.71, 10.81], [-7.68, -0.59, 10.77], [-9.21, -2.59, 12.2], [-7.68, -1.2, 12.63], [-10.75, -4.85, 13.27], [-9.21, -3.65, 13.91], [-7.68, -2.26, 14.34], [-9.21, -1.17, 15.78], [-9.21, -4.26, 15.78], [-7.67, -2.29, 17.19], [-9.19, -3.65, 17.61], [-10.73, -4.91, 18.12], [-7.66, -1.2, 18.96], [-9.17, -2.59, 19.37], [-7.65, -3.71, 20.97], [-7.68, -0.38, 20.56], [-6.14, 2.51, 7.24], [-7.68, 1.38, 7.82], [-9.21, 0.1, 8.32], [-6.14, 3.7, 8.86], [-7.68, 2.29, 9.43], [-6.14, 1.14, 10.81], [-12.28, -5.44, 10.77], [-7.68, 2.26, 12.2], [-6.14, 3.65, 12.63], [-9.21, 0.0, 13.27], [-7.68, 1.2, 13.91], [-6.14, 2.59, 14.34], [-7.68, 3.68, 15.78], [-7.68, 0.59, 15.78], [-6.13, 2.56, 17.2], [-7.65, 1.21, 17.62], [-9.19, -0.04, 18.14], [-6.1, 3.65, 18.95], [-7.64, 2.25, 19.38], [-6.15, 1.2, 21.0], [-12.17, -5.27, 20.56], [-4.61, -2.34, 7.24], [-6.14, -3.47, 7.82], [-7.68, -4.75, 8.32], [-4.6, -1.15, 8.86], [-6.14, -2.56, 9.43], [-4.6, -3.71, 10.81], [-4.61, -0.59, 10.77], [-6.14, -2.59, 12.2], [-4.61, -1.2, 12.63], [-7.68, -4.85, 13.27], [-6.14, -3.65, 13.91], [-4.61, -2.26, 14.34], [-6.14, -1.17, 15.78], [-6.14, -4.26, 15.78], [-4.62, -2.3, 17.2], [-6.16, -3.64, 17.61], [-7.69, -4.93, 18.13], [-4.63, -1.2, 18.97], [-6.16, -2.62, 19.39], [-4.62, -3.87, 20.7], [-4.66, -0.42, 20.56], [-9.21, -7.19, 7.24], [-4.61, 1.38, 7.82], [-6.14, 0.1, 8.32], [-9.21, -6.0, 8.86], [-4.61, 2.29, 9.43], [-3.07, 1.14, 10.81], [-9.21, -5.44, 10.77], [-4.61, 2.26, 12.2], [-9.21, -6.05, 12.63], [-6.14, 0.0, 13.27], [-4.61, 1.2, 13.91], [-9.21, -7.11, 14.34], [-10.75, -6.02, 15.78], [-4.61, 0.59, 15.78], [-9.22, -7.15, 17.2], [-4.6, 1.21, 17.62], [-6.14, -0.06, 18.13], [-9.22, -6.05, 18.99], [-4.59, 2.24, 19.4], [-3.05, 1.06, 20.92], [-9.24, -5.19, 20.54], [-1.54, -2.34, 7.24], [-3.07, -3.47, 7.82], [-4.61, -4.75, 8.32], [-1.53, -1.15, 8.86], [-3.07, -2.56, 9.43], [-9.21, 1.14, 10.81], [-1.54, -0.59, 10.77], [-3.07, -2.59, 12.2], [-1.54, -1.2, 12.63], [-4.61, -4.85, 13.27], [-3.07, -3.65, 13.91], [-1.54, -2.26, 14.34], [-3.07, -1.17, 15.78], [-3.07, -4.26, 15.78], [-1.52, -2.3, 17.2], [-3.08, -3.64, 17.61], [-4.62, -4.89, 18.19], [-1.53, -1.2, 18.92], [-3.09, -2.62, 19.36], [-9.26, 1.21, 20.83], [-1.53, -0.53, 20.57], [-6.14, -7.19, 7.24], [-7.68, -8.32, 7.82], [-3.07, 0.1, 8.32], [-6.14, -6.0, 8.86], [-7.68, -7.41, 9.43], [-6.14, -8.56, 10.81], [-6.14, -5.44, 10.77], [-7.68, -7.44, 12.2], [-6.14, -6.05, 12.63], [-3.07, 0.0, 13.27], [-7.68, -8.5, 13.91], [-6.14, -7.11, 14.34], [-7.68, -6.02, 15.78], [-1.54, 0.59, 15.78], [-6.15, -7.16, 17.19], [-7.7, -8.5, 17.62], [-3.09, -0.07, 18.16], [-6.18, -6.07, 18.93], [-7.71, -7.48, 19.39], [-6.11, -8.64, 20.78], [-6.21, -5.36, 20.56], [-10.75, -2.34, 7.24], [-12.28, -3.47, 7.82], [-6.14, -9.6, 8.32], [-10.74, -1.15, 8.86], [-12.28, -2.56, 9.43], [-10.74, -3.71, 10.81], [-10.75, -0.59, 10.77], [-12.28, -2.59, 12.2], [-10.75, -1.2, 12.63], [0.0, 0.0, 13.27], [-12.28, -3.65, 13.91], [-10.75, -2.26, 14.34], [-4.61, -6.02, 15.78], [-12.28, -4.26, 15.78], [-10.73, -2.3, 17.18], [-12.27, -3.65, 17.62], [-7.66, 4.81, 18.19], [-10.72, -1.19, 18.89], [-12.28, -2.61, 19.36], [-10.72, -3.5, 20.91], [-10.7, -0.53, 20.56], [-8.18, -0.51, 35.93], [-11.64, -1.73, 35.99], [-9.72, -2.94, 34.37], [-10.87, -0.51, 33.58], [-9.34, 1.9, 33.58], [-8.18, -0.52, 32.73], [-9.72, -2.94, 31.12], [-10.1, 0.7, 31.12], [-8.18, -0.52, 29.48], [-9.33, 1.91, 28.66], [-10.87, -0.52, 28.66], [-6.65, 1.91, 27.83], [-8.18, -0.52, 26.18], [-11.62, -1.74, 26.15], [-9.67, -2.84, 24.22], [-10.91, -0.44, 23.68], [-9.29, 1.83, 23.85], [-8.18, -0.64, 23.06], [-11.25, -5.36, 35.93], [-8.57, 3.12, 35.99], [-6.65, 1.91, 34.37], [-7.8, 4.34, 33.58], [-12.41, -2.95, 33.58], [-11.26, -5.37, 32.73], [-6.65, 1.91, 31.12], [-13.17, -4.15, 31.12], [-11.25, -5.37, 29.48], [-12.4, -2.94, 28.66], [-7.8, 4.33, 28.66], [-9.72, -2.94, 27.83], [-11.24, -5.33, 26.15], [-8.55, 3.11, 26.22], [-6.64, 1.97, 24.34], [-7.87, 4.42, 23.82], [-12.36, -3.02, 23.74], [-11.4, -5.57, 23.01], [-4.34, -2.94, 35.93], [-7.8, -4.15, 35.99], [-5.88, -5.36, 34.37], [-7.03, -2.94, 33.58], [-5.5, -0.53, 33.58], [-4.35, -2.94, 32.73], [-5.88, -5.37, 31.12], [-6.26, -1.73, 31.12], [-4.34, -2.94, 29.48], [-5.49, -0.52, 28.66], [-7.03, -2.94, 28.66], [-2.81, -0.52, 27.83], [-4.33, -3.0, 26.27], [-7.82, -4.15, 26.19], [-5.91, -5.42, 24.4], [-6.91, -2.93, 23.87], [-5.56, -0.48, 23.86], [-4.24, -2.74, 23.27], [-7.41, -7.79, 35.93], [-4.73, 0.7, 35.99], [-2.81, -0.51, 34.37], [-3.96, 1.91, 33.58], [-8.57, -5.37, 33.58], [-7.42, -7.79, 32.73], [-2.81, -0.52, 31.12], [-9.33, -6.58, 31.12], [-7.41, -7.79, 29.48], [-8.56, -5.37, 28.66], [-3.96, 1.91, 28.66], [-5.88, -5.37, 27.83], [-7.4, -7.8, 26.29], [-4.73, 0.74, 26.23], [-2.84, -0.54, 24.51], [-3.92, 1.91, 23.82], [-8.71, -5.33, 23.78], [-7.39, -7.63, 23.27]], "largest_force_eV_per_A": 0.023}, "run_times": ["structure search with the learned potential PET-MAD and D3 (219 atoms): 292 s on 16 vCPUs (AMD EPYC).", "r²SCAN+rVV10 relaxation of a slab in our DFT code, 4 runs (72 to 219 atoms): 70 to 1,168 s each on 16 vCPUs (Intel Xeon).", "r²SCAN+rVV10 single point of a slab in our DFT code, 2 runs (219 atoms): 572 to 674 s each on 60 vCPUs (AMD EPYC, Intel Xeon).", "r²SCAN+rVV10 relaxation of a slab in our DFT code, 4 runs (147 to 219 atoms): 585 to 6,374 s each on 16 vCPUs (Intel Xeon).", "r²SCAN+rVV10 single point of a slab in our DFT code, 2 runs (147 atoms): 813 to 995 s each on 16 vCPUs (AMD EPYC).", "r²SCAN+rVV10 single point of a slab in our DFT code, 2 runs (72 atoms): 144 to 216 s each on 16 vCPUs (Intel Xeon).", "r²SCAN+rVV10 single point of a slab in our DFT code (219 atoms): 3,252 s on 60 vCPUs (Intel Xeon)."]}